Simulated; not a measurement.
{"formula": "Ca5Al2P6", "space_group": "Pbam", "property": "lattice thermal conductivity", "of": {"temperature_K": 600}, "method": {"name": "the phonons' Boltzmann equation with three-phonon, four-phonon and isotope scattering, and wave-like tunnelling between branches, on forces from r²SCAN", "program": "The DFT code, phono3py 4.13 and FourPhonon 1.3, with our own scripts for the force constants", "known_error": "In our test of r²SCAN near 300 K on 44 crystals that are bonded in three dimensions, it lay typically 13% above single crystals' measured values and 50% above polycrystals', and one in ten was off by a factor of 2."}, "notes": ["The crystal is taken as perfectly ordered, and any mixing of its elements on one kind of site, as in a solid solution, would usually lower the conductivity, and greatly if their masses differ widely.", "The conductivity is a mean over directions, for the perfect lattice as it is at 0 K, whether or not that survives to this temperature.", "The force constants were fitted to the forces in 54 randomly displaced supercells, with Born charges found by perturbation theory with r²SCAN.", "The strongest bonds set the cubic forces' share, which says little of a loosely held atom.", "The carriers' medians are weighted by the heat that each mode carries, and that of the free path needn't be the product of the other two. These medians follow whichever modes still carry the heat, so more scattering can raise them.", "Branches are counted from the lowest at each wavevector.", "The phonons' mesh has 195 wavevectors, and a listed mode's share of the heat is that of all its equivalent wavevectors together. The modes nearest Γ also stand for the longer waves that the mesh misses, so their shares, and those of the lowest frequencies, depend on the mesh.", "Tunnelling between branches is in the conductivity, and is left out of the shares of the heat and of the medians.", "An element's sites are numbered in the order in which the structure lists them.", "Wavevectors q are in the reciprocal axes of the conventional cell."], "values": {"conductivity_W_per_m_K": 2.3, "conductivity_by_axis_W_per_m_K": {"a": 2.1, "b": 1.8, "c": 3.0}, "isotopically_pure_conductivity_W_per_m_K": 2.3, "conductivity_in_100_nm_grains_W_per_m_K": 1.9, "conductivity_by_axis_within_one_100_nm_grain_W_per_m_K": {"a": 1.8, "b": 1.5, "c": 2.6}, "frequency_below_which_heat_is_carried_in_100_nm_grains_cm-1": {"50%": 80, "90%": 190}, "percent_of_heat_by_the_lowest_three_branches_in_100_nm_grains": 47, "lattice_thermal_diffusivity_mm2_per_s": 1.3, "isochoric_heat_capacity_MJ_per_m3_K": 1.83, "heat_carriers": {"median_free_path_nm": 14, "median_speed_km_per_s": 3.8, "median_lifetime_ps": 3.1, "percent_of_heat_capacity_that_carries_half_the_heat": 0.81}, "frequency_below_which_heat_is_carried_cm-1": {"50%": 71, "90%": 184}, "percent_of_heat_by_frequency_cm-1": {"0 to 50": 30, "50 to 75": 23, "75 to 100": 16, "100 to 125": 8, "125 to 150": 6, "150 to 175": 6, "175 to 200": 5, "200 to 225": 3, "over 225": 4}, "percent_of_heat_by_branch": {"1": 15, "2": 23, "3": 18, "4": 6, "5": 7, "6": 1, "7 to 78": 30}, "modes_that_carry_the_most_heat": [{"branch": 3, "at": "q = (0, 0, 1/13)", "equivalent_wavevectors": 2, "frequency_cm-1": 46, "speed_km_per_s": 7.0, "lifetime_ps": 16, "percent_of_heat": 4.9}, {"branch": 3, "at": "q = (1/5, 0, 0)", "equivalent_wavevectors": 2, "frequency_cm-1": 44, "speed_km_per_s": 7.2, "lifetime_ps": 13, "percent_of_heat": 3.9}, {"branch": 2, "at": "q = (1/5, 0, 1/13)", "equivalent_wavevectors": 4, "frequency_cm-1": 39, "speed_km_per_s": 4.3, "lifetime_ps": 16, "percent_of_heat": 3.3}, {"branch": 2, "at": "q = (0, 1/3, 1/13)", "equivalent_wavevectors": 4, "frequency_cm-1": 43, "speed_km_per_s": 3.8, "lifetime_ps": 14, "percent_of_heat": 3.1}, {"branch": 3, "at": "q = (0, 1/3, 0)", "equivalent_wavevectors": 2, "frequency_cm-1": 58, "speed_km_per_s": 6.4, "lifetime_ps": 7.4, "percent_of_heat": 3.0}, {"branch": 1, "at": "q = (1/5, 1/3, 1/13)", "equivalent_wavevectors": 8, "frequency_cm-1": 49, "speed_km_per_s": 3.8, "lifetime_ps": 7.3, "percent_of_heat": 2.5}, {"branch": 3, "at": "q = (1/5, 0, 1/13)", "equivalent_wavevectors": 4, "frequency_cm-1": 59, "speed_km_per_s": 6.6, "lifetime_ps": 5.1, "percent_of_heat": 2.5}, {"branch": 2, "at": "q = (1/5, 1/3, 0)", "equivalent_wavevectors": 4, "frequency_cm-1": 47, "speed_km_per_s": 4.3, "lifetime_ps": 9.0, "percent_of_heat": 2.4}], "heat_capacity_weighted_anharmonic_linewidth_percent_of_frequency": 3.2, "cubic_forces_at_classical_thermal_displacements_percent_of_harmonic": 26, "four_phonon_percent_of_heat_carrying_phonons_scattering": 10, "tunnelling_percent_of_conductivity": 19}, "structure": {"cell": {"a": 11.111, "b": 12.765, "c": 4.026}, "sites": [["Ca", "2a", 0, 0, 0], ["Ca", "4g", 0.0891, 0.2536, 0], ["Ca", "4g", 0.1782, 0.5101, 0], ["Al", "4h", 0.1707, 0.7115, 0.5], ["P", "4g", 0.1592, 0.8134, 0], ["P", "4h", 0.0139, 0.4121, 0.5], ["P", "4h", 0.1594, 0.1008, 0.5]], "relaxed_in": "r²SCAN", "starting_structure": "a calculated one from the Alexandria database"}, "ground_state": {"method": "r²SCAN", "program": "dft", "energy_above_hull_meV_per_atom": 12, "magnetic_order": "none"}, "notes_on_the_results": {"notes": ["The conductivity would be 10% higher without four-phonon scattering, and 1% lower in the relaxation-time approximation.", "Our own correction for the longest sound waves, which phono3py's mesh samples poorly, gives 12% of the conductivity.", "The grains' walls are taken to scatter every phonon. The conductivity in grains includes 0.44 W/(m K) of tunnelling, which was calculated again with the walls' scattering added to the modes' widths. The values by axis within one grain include tunnelling.", "Tunnelling isn't calculated again for the mean values without four-phonon scattering and with one isotope of each element, but is held at 0.44 W/(m K).", "By the fitted force constants, the lowest optical mode at Γ is 85 cm⁻¹, moving the atoms mostly along c, with 43% of its kinetic energy on Ca (39% on Ca2), 42% on P (17% on P1 and 15% on P2) and 15% on Al; and the lowest mode of the waves that double the cell, at q = (0, 1/2, 0), is 49 cm⁻¹, moving the atoms mostly along c, with 47% of its kinetic energy on Ca (20% on Ca2 and 17% on Ca3), 41% on P (14% on P2 and 14% on P3) and 12% on Al. A mode can be low because its atoms are heavy, so these shares needn't show which atom is held most loosely.", "A separate calculation of its harmonic spectrum, by frozen waves, found no imaginary mode at its own wavevectors.", "The remaining notes are on the crystal's structure and ground state.", "At its size, the gap in r²SCAN is typically 20 to 40% too narrow, by our tests, and can be under half the real one."]}, "run_times": {"this_property": ["Drawing of randomly displaced supercells: 2 s on 4 vCPUs (Intel Xeon).", "r²SCAN single point, 58 runs: from 9 s (104 atoms, 2 k-points) to 56 s (130 atoms, 2×2×2 k-mesh) on 16 vCPUs (AMD EPYC), summing to 23 min.", "r²SCAN DFPT permittivity and Born charges with their ground state (26 atoms, 48 k-points, 144-point k-mesh for the density and further k-points of its own for the field's response): 3.6 min on 16 vCPUs (AMD EPYC).", "phono3py and FourPhonon, phonon Boltzmann transport with three-phonon scattering and randomly sampled four-phonon processes, after a fit of force constants to given forces (26 atoms, 195 three-phonon q-points): 5.0 min on 16 vCPUs (Intel Xeon).", "Together these used 8.4 vCPU-hours."]}}